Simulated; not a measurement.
{"formula": "MgGeSe3", "space_group": "P2_1/m", "property": "dielectric response", "method": {"name": "r²SCAN perturbation theory for the field, and r²SCAN+rVV10 finite displacements for the vibrations, at 0 K", "program": "dft", "known_error": "In our tests against measurements, in r²SCAN, electronic permittivities of main-group and closed-shell compounds were typically 4% too high (65 crystals), and static ones under 20 were 4% off (85, mostly measured at room temperature)."}, "notes": ["In our tests on crystals that have gaps under 1.5 eV and no Pb or Bi, the electronic permittivity was up to 40% off.", "The indices and the reflectance, at normal incidence, hold well below the gap and above the vibrations, and the polarisability is by Clausius and Mossotti's relation. A single permittivity is a mean over directions, and the single index and the reflectance follow from the mean electronic permittivity. The principal indices are listed lowest first, and the birefringence is their spread.", "Tensors have x along a and y in the plane of a and b, and a Born tensor is that of the atom at its site's listed position, with a row for each direction of the field. An element's sites are numbered in the structure's order.", "The listed frequencies are harmonic, at Γ and transverse, with each degenerate set given once, and a negative one is imaginary. Stability away from Γ wasn't calculated."], "caution": "Some of these results are doubtful; see the notes after them.", "values": {"static_permittivity": 9.81, "electronic_permittivity": 6.47, "ionic_permittivity": 3.34, "refractive_index": 2.54, "principal_refractive_indices": [2.362, 2.607, 2.651], "birefringence": 0.29, "reflectance_below_the_gap": 0.19, "electronic_polarisability_Å3_per_formula_unit": 20.0, "static_permittivity_tensor": [[11.0, 0, -1.07], [0, 10.8, 0], [-1.07, 0, 7.6]], "electronic_permittivity_tensor": [[6.9, 0, -0.41], [0, 6.8, 0], [-0.41, 0, 5.7]], "born_charges_e": [{"site": "Mg", "mean": 2.2, "tensor": [[2.44, 0, 0.57], [0, 2.23, 0], [-0.4, 0, 1.94]]}, {"site": "Ge", "mean": 2.74, "tensor": [[3.08, 0, -0.59], [0, 3.19, 0], [-0.06, 0, 1.95]]}, {"site": "Se1", "mean": -1.76, "tensor": [[-1.69, 0, 0.43], [0, -1.18, 0], [0.77, 0, -2.41]]}, {"site": "Se2", "mean": -1.58, "tensor": [[-2.54, 0, -0.45], [0, -1.4, 0], [-0.1, 0, -0.79]]}, {"site": "Se3", "mean": -1.6, "tensor": [[-1.29, 0, 0.03], [0, -2.83, 0], [-0.21, 0, -0.69]]}], "infrared_active_frequencies_cm-1": [66, 86, 90, 99, 146, 190, 204, 205, 249, 256, 290, 332], "permittivity_that_each_adds": [0.11, 0.04, 0.03, 0.04, 0.3, 0.28, 0.69, 0.41, 0.52, 0.41, 0.42, 0.09], "other_optical_frequencies_cm-1": [-19, 28, 64, 69, 78, 91, 98, 132, 171, 209, 217, 252, 260, 300, 328], "highest_polar_longitudinal_frequency_cm-1": 343}, "structure": {"cell": {"a": 6.377, "b": 3.78, "c": 10.915, "beta": 99.06}, "sites": [["Mg", "2e", 0.0984, 0.25, 0.1711], ["Ge", "2e", 0.3198, 0.25, 0.7376], ["Se", "2e", 0.1869, 0.25, 0.9267], ["Se", "2e", 0.6673, 0.25, 0.7076], ["Se", "2e", 0.8654, 0.25, 0.3724]], "relaxed_in": "r²SCAN+rVV10", "starting_structure": "a calculated one from the Alexandria database"}, "ground_state": {"method": "r²SCAN+rVV10", "program": "dft", "energy_above_hull_meV_per_atom": 92, "magnetic_order": "none"}, "notes_on_the_results": {"notes": ["Light that passes straight through the layers has indices of 2.607 and 2.622, which differ by 0.015. The least direct gap is only 0.88 eV in r²SCAN+rVV10, whose gaps are usually too narrow, so the electronic permittivity and the figures that grow with it may be too large. In our tests r²SCAN's ε∞ was 7% above measurement in GaAs, but 29% in Cu₂O, whose band edge has d states.", "For a field straight across the layers the static permittivity is 7.60. Of the 3.34 that the ions add to the mean permittivity, 0.69 comes from the vibration at 204 cm⁻¹ (kinetic energy 53% Ge and 47% Se), 0.52 from that at 249 cm⁻¹ (84% Mg and 16% Se) and 0.42 from that at 290 cm⁻¹ (37% Ge, 36% Se and 27% Mg).", "The lowest optical vibration's kinetic energy is 83% Se and 11% Mg, and the highest one's 60% Ge, 26% Se and 14% Mg.", "The lowest frequency is too near zero to tell whether the crystal would distort, since for such a vibration a real one under 20 cm⁻¹ can't be told from an imaginary one.", "By site, the lowest vibration's kinetic energy is 54% Se1, 23% Se2 and 11% Mg.", "The structure's symmetry forbids piezoelectricity.", "The remaining notes are on the crystal's structure and ground state.", "At its size, the gap in r²SCAN+rVV10 is typically 20 to 40% too narrow, by our tests, and can be under half the real one."]}, "run_times": {"this_property": ["r²SCAN+rVV10 finite-difference Γ-point phonons with their ground state (10 atoms, 80 k-points): 82 s on 16 vCPUs (Intel Xeon).", "r²SCAN DFPT permittivity and Born charges with their ground state (10 atoms, 80 k-points, 180-point k-mesh for the density and further k-points of its own for the field's response): 73 s on 16 vCPUs (Intel Xeon).", "Together these used 41 vCPU-minutes."]}}